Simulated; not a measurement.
{"formula": "NbRuB", "space_group": "Pmma", "property": "vacancy", "of": {"defect": "Ru vacancy", "site": ["Ru", "2f", 0.25, 0.5, 0.7966], "charge": 0}, "method": {"name": "r²SCAN supercell, relaxed in a fixed cell", "program": "dft", "known_error": "In 25 pure metals the vacancy's energy was 0.3 eV from the measured one on average and up to 1.1 eV off; no alloy or metallic compound was checked, and of magnetic compounds only two oxides, whose O vacancies were 0.3 and 0.9 eV too high."}, "notes": ["It is in a supercell of 108 atoms that repeats every 11.4 Å.", "In the compound the chemical potential of Ru is at most its element's, and wherever it is lower, the vacancy costs less by as much.", "An element's sites are numbered in the order in which the structure lists them."], "caution": "The crystal's structure or ground state is in some doubt; see the notes after the results.", "structure": {"cell": {"a": 10.908, "b": 3.149, "c": 6.369}, "sites": [["Nb", "2e", 0.25, 0, 0.1434], ["Nb", "4i", 0.0439, 0, 0.7771], ["Ru", "2f", 0.25, 0.5, 0.7966], ["Ru", "4j", 0.1254, 0.5, 0.4273], ["B", "2e", 0.25, 0, 0.5491], ["B", "4j", 0.0826, 0.5, 0.0493]], "relaxed_in": "r²SCAN", "starting_structure": "a calculated one from the Materials Project"}, "values": {"formation_energy_with_its_atom_put_in_its_element_eV": 1.56, "the_same_with_no_atom_moved_eV": 2.12, "element_as": "hcp Ru (space group P6_3/mmc)", "change_of_net_moment_muB": 0.0}, "ground_state": {"method": "r²SCAN", "program": "dft", "energy_above_hull_meV_per_atom": 9, "magnetic_order": "none"}, "notes_on_the_results": {"notes": ["Of the sites that DFT relaxed, the cheapest is Ru1.", "Relaxing moves the nearest atoms: 4 B by between 0.09 Å inwards and 0.04 Å outwards.", "A learned potential (PET-OMat) gave DFT its first guesses, and found no other low minimum by pushing the atoms around this vacancy. Also relaxed: Ru2, 0.60 eV higher (its largest move is Ru's 0.16 Å). That comparison is only on the relaxation's coarser k-points.", "The remaining notes are on the crystal's structure and ground state.", "Learned potentials relaxed some other structures of this formula and put them higher, and DFT didn't calculate them, so one may still be lower."]}, "run_times": {"this_property": ["The learned potential PET-OMat, relaxations of a supercell with a vacancy (107 atoms, 2 defect positions): 61 s on 16 vCPUs (AMD EPYC).", "r²SCAN relaxation in a fixed cell, 3 runs (16 k-points): from 45 s (108 atoms, 5 steps) to 5.7 min (107 atoms, 10 steps) on 16 vCPUs, summing to 7.3 min.", "r²SCAN single point, 8 runs: from 12 s (18 atoms, 750 k-points) to 3.1 min (107 atoms, 5×5×5 k-mesh) on 16 vCPUs, summing to 12 min.", "r²SCAN single point (18 atoms, 96 k-points): 19 s on 4 vCPUs (Intel Xeon).", "Together these used 5.3 vCPU-hours.", "Its runs, timed or not, include those on the perfect crystal, but not any shared ones behind its element's energy."]}}